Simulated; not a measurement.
{"formula": "Zr2Co", "space_group": "Cmcm", "property": "plasma frequency and Fermi velocity", "method": {"name": "r²SCAN", "program": "The DFT code and BoltzTraP2 26.3.1", "known_error": "In our tests on 28 metals, its plasma frequencies missed the measured ones by 13% in the median and were mostly too high, most of all in the magnets Fe and FeSn, at 1.7 and 2.6 times the measured."}, "notes": ["BoltzTraP2 interpolated the bands from 333 irreducible k-points. The sums over the Fermi surface are at 300 K, without spin–orbit coupling. The plasma frequency is Drude's, unscreened. All electrons are taken to have one mean free path λ, which isn't calculated. Correlations that make electrons heavier are left out.", "The remaining notes are on the crystal's structure and ground state.", "r²SCAN puts the magnetic metals Cr, Fe and Co too low in energy beside many of their compounds, so one that has been made can seem unstable, most of all where that element is among its competing phases."], "caution": "The crystal's structure or ground state is in some doubt; see the notes after the results.", "structure": {"cell": {"a": 3.331, "b": 10.927, "c": 6.217}, "sites": [["Zr", "4a", 0, 0, 0], ["Zr", "4c", 0, 0.2875, 0.25], ["Co", "4c", 0, 0.6149, 0.25]], "relaxed_in": "r²SCAN", "starting_structure": "a calculated one from the Alexandria database"}, "values": {"plasma_frequency_eV": 3.82, "rms_fermi_velocity_1e5_m_per_s": 3.53, "resistivity_times_mean_free_path_1e-16_ohm_m2": 12.9, "lowest_plasma_frequency_eV": 3.17, "highest_plasma_frequency_eV": 4.66, "resistivity_times_mean_free_path_along_best_axis_1e-16_ohm_m2": 8.76, "resistivity_times_mean_free_path_along_worst_axis_1e-16_ohm_m2": 18.5}, "ground_state": {"method": "r²SCAN", "program": "dft", "energy_above_hull_meV_per_atom": 66, "magnetic_order": "none"}, "notes_on_the_results": {"notes": ["The plasma frequency is 4.66 eV along a, 3.47 along c and 3.17 along b, with a root mean square of 3.82. On their own k-mesh, these sums have 0.85 states per eV and atom at the Fermi level.", "The resistivity times λ is 8.76 × 10⁻¹⁶ Ω m² along a, 15.3 along c and 18.5 along b, with a harmonic mean of 12.9.", "The remaining notes are on the crystal's structure and ground state.", "Another structure of this formula, a measured one (COD 1524514) in space group I4/mcm, lies 14 meV per atom below the crystal."]}, "run_times": {"this_property": ["r²SCAN single point with band energies (6 atoms, 400 k-points, bands at 144 k-points): 32 s on 4 vCPUs (Intel Xeon).", "r²SCAN single point with band energies, 2 runs (6 atoms, 400 k-points): 11 s (bands at 333 k-points) and 16 s (bands at 320 k-points) on 16 vCPUs (Intel Xeon).", "BoltzTraP2, band interpolation and Boltzmann transport, 2 runs (6 atoms): 3 s (6 bands, 144 irreducible k-points) and 4 s (7 bands, 333 irreducible k-points) on 4 vCPUs (AMD EPYC).", "Together these used 9.8 vCPU-minutes."]}}